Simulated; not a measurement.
{"formula": "AuTl2", "space_group": "I4/mcm", "property": "Mössbauer parameters", "of": {"nucleus": "197Au"}, "method": {"name": "r²SCAN", "program": "dft", "known_error": "Those of linear gold(I) were 11 to 38% too small, and those of square-planar gold(III) up to 1.9 mm/s off, most of all where the measured one is near zero."}, "notes": ["Spin–orbit coupling is left out, which can move the gradients at and beside Au and Tl. In our tests it moved some heavy elements' by next to nothing, and Bi's in Bi₂Se₃ by over half.", "The line was fitted to shifts from −1.47 to +2.45 mm/s, so one outside that range may be further off."], "values": {"sites": {"Au": {"isomer_shift_mm_per_s": null, "quadrupole_splitting_mm_per_s": -2.19, "Vzz_1e21_V_per_m2": -20.7, "asymmetry": 0, "Vzz_axis": "along c (towards a neighbouring Au)"}}}, "structure": {"cell": {"a": 7.345, "c": 5.691}, "sites": [["Au", "4a", 0, 0, 0.25], ["Tl", "8h", 0.1549, 0.6549, 0]], "relaxed_in": "r²SCAN", "starting_structure": "a calculated one from the Materials Project"}, "ground_state": {"method": "r²SCAN", "program": "dft", "energy_above_hull_meV_per_atom": 21, "magnetic_order": "none"}, "notes_on_the_results": {"notes": ["The parameters are for atoms at rest. Velocities are for the γ ray of 77.3 keV. The splitting has the sign of eQVzz, for the ground level's tabulated quadrupole moment Q of +547 mb (Stone, IAEA, INDC(NDS)-0833, 2021).", "At Au the isomer shift comes out as +2.78 mm/s.", "By Löwdin's projections in the DFT code, Au's d orbitals hold 9.70 electrons, and dxy + dx²−y² − (dxz + dyz)/2 − dz² is +0.01, with z along the axis of Vzz. These counts move charge from anions to cations, so they compare only between sites with like neighbours, and to about 0.03 electron. A positive imbalance makes Vzz more positive, but uneven p orbitals, which aren't counted, often outweigh it.", "The isomer shift is against a source in Pt, from the density at the nucleus by a straight line that is fitted to the measured shifts of 12 sites. It misses those by nearly a fifth of their range, so the shift isn't given as a value.", "The remaining notes are on the crystal's structure and ground state.", "The crystal lies 21 meV per atom above another structure of this formula, one built by analogy with a form of AuIn₂, in space group Fm-3m."]}, "run_times": {"this_property": ["r²SCAN single point with electric field gradients (6 atoms, 2,592 k-points): 75 s on 4 vCPUs (Intel Xeon).", "r²SCAN single point with electric field gradients on a coarser k-mesh as a check (6 atoms, 11×11×11 k-mesh): 36 s on 4 vCPUs (Intel Xeon).", "r²SCAN single point (6 atoms, 9×9×9 k-mesh): 16 s on 4 vCPUs (AMD EPYC).", "Together these used 8.5 vCPU-minutes."]}}